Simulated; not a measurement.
{"formula": "SiSeBr", "space_group": "P2/m", "property": "effective masses", "method": {"name": "r²SCAN+rVV10 without spin–orbit coupling or phonons, as the bare bands' conductivity masses, averaged over each edge's carriers at 300 K", "program": "The DFT code and BoltzTraP2 26.3.1", "known_error": "In our tests against HSE06 with spin–orbit coupling, r²SCAN's mean masses were 8% off for the electrons of 12 semiconductors and 13% off for the holes of nine, which were mostly too light."}, "notes": ["A carrier's mass is the harmonic mean over directions.", "The distance to the next band is the least at one k-point, among the states within 0.1 eV of the edge.", "Coordinates of k are in the reciprocal axes of the conventional cell.", "The remaining notes are on the crystal's structure and ground state.", "The gap in r²SCAN+rVV10 is typically 20 to 30% too narrow, by our tests."], "caution": "The crystal's structure or ground state is in some doubt; see the notes after the results.", "values": {"electron_mass_mₑ": 0.43, "electron_masses_by_direction_mₑ": {"at 8° from a": 0.36, "along b": 0.43, "at 8° from the normal to the ab plane": 0.56}, "electron_density_of_states_mass_mₑ": 0.43, "effective_density_of_conduction_states_at_300_K_per_cm3": 7.2e+18, "conduction_bottom_at": "zone-boundary point k = (0.5, 0.5, 0)", "distance_to_the_next_conduction_band_eV": 1.02, "hole_mass_mₑ": 0.87, "hole_masses_by_direction_mₑ": {"at 7° from the normal to the ab plane": 0.4, "at 7° from a": 1.7, "along b": 2.7}, "hole_density_of_states_mass_mₑ": 1.4, "effective_density_of_valence_states_at_300_K_per_cm3": 4.4e+19, "valence_top_at": "zone-boundary point k = (0, 0, 0.5)", "distance_to_the_next_valence_band_eV": 0.71}, "structure": {"cell": {"a": 6.745, "b": 3.543, "c": 7.561, "beta": 107.8}, "sites": [["Si", "2m", 0.0427, 0, 0.1615], ["Se", "2n", 0.2549, 0.5, 0.2883], ["Br", "2m", 0.2524, 0, 0.7693]], "relaxed_in": "r²SCAN+rVV10", "starting_structure": "a calculated one from the Alexandria database"}, "ground_state": {"method": "r²SCAN+rVV10", "program": "dft", "energy_above_hull_meV_per_atom": 25, "magnetic_order": "none"}, "notes_on_the_results": {"notes": ["The remaining notes are on the crystal's structure and ground state.", "The crystal's relaxation began in space group P-1 with 6 atoms in the primitive cell, and ended within 0.03 Å of the higher symmetry of space group P2/m.", "Started from a learned potential's guess instead, DFT relaxes the crystal into another form, with space group P2/m and 28.33 Å³ per atom, which is 3 meV per atom lower."]}, "run_times": {"this_property": ["r²SCAN+rVV10 single point with band energies, 5 runs (6 atoms, 60 k-points): from 4 s (bands at 263 k-points) to 8 s (bands at 320 k-points) on 16 vCPUs, summing to 33 s.", "r²SCAN+rVV10 single point with band energies (6 atoms, 60 k-points, bands at 1 k-point): 9 s on 4 vCPUs (Intel Xeon).", "BoltzTraP2, band interpolation and Boltzmann transport (6 atoms, 3 bands, 659 irreducible k-points): 14 s on 4 vCPUs (AMD EPYC).", "Together these used 10 vCPU-minutes."]}}